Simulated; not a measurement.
{"fragment": "CH2CNCH2", "formula": "C3H4N", "face": "NiSi₂(111)", "about": "Part of a network of reactions for the thermal atomic layer deposition of NiSi2 on itself. The slab was cut from the crystal at rev-vdW-DF2's lattice (a = 5.437 Å), and is 10.9 Å thick, with its lowest 50% of atoms held and Si outermost. In rev-vdW-DF2 it had the lowest surface energy of 18 endings of 9 low-index faces that aren't polar, each in its smallest cell, at chemical potentials midway between those of the film's equilibria with its two neighbouring solids. In rev-vdW-DF2's tests of this slab with Cl, CO and an adatom, a finer k-mesh than the energies' moved an energy of adsorption by up to 0.02 eV (2.5%), a wider cell (where the site was the same) by 0.009 eV (1.1%), and more held layers by 0.01 eV (1.2%), where the percentages are of those energies' mean size.", "method": "Plane-wave PAW DFT. rev-vdW-DF2 made the structures and vibrations, from starts that learned potentials proposed, and r²SCAN+rVV10, optB88-vdW and RPBE are single points on those structures. optB88-vdW is close kin to rev-vdW-DF2, so their agreement shows little, and RPBE has no dispersion, so it binds large fragments too weakly. A star marks what is adsorbed. Each fragment is alone in its cell on a clean face, where a film that grows is crowded and rough. Energies are electronic, with no zero-point energy unless they say so. The slab is Ni36Si72, with its lowest 54 atoms held, in a cell of 1.15 nm² by 27.5 Å, with a dipole correction. Its k-mesh is 2×2 shifted for structures and 3×3 shifted for energies, which are extrapolated from a Gaussian smearing of 0.2 eV. Each energy had a search for lower electronic states. rev-vdW-DF2's also tested for a magnet, and the other methods have spin only where it found one. Free molecules and solids were relaxed in rev-vdW-DF2 too, in cells and meshes of their own, and each method has one cutoff for them and the slab. Atoms count as bonded within 1.22 times the sum of their covalent radii plus 0.1 Å, and hollows of different stacking aren't told apart. Wavenumbers are with the slab held still, so by the reduced mass the stretch of a bond to one of its atoms is too low, by up to about half where that atom is much the lighter.", "search": "The learned potential PET-MAD relaxed 112 starts, which were made by docking it at random sites. It then tried 64 changes to the lowest. Another learned potential relaxed 144 more starts. DFT relaxed 5 of the proposed structures.", "known_errors": ["Against 9 binding energies of H, O and small molecules on Ru, Rh and Ir, derived from measurements, the mean absolute error was 0.33 eV (29% of the mean size) in rev-vdW-DF2, 0.49 (43%) in r²SCAN+rVV10, 0.33 (29%) in optB88-vdW and 0.29 (25%) in RPBE. In rev-vdW-DF2, all of them were too strong. RPBE's error is mostly that of NH₃ and two alkanes, which it binds too weakly or not at all. In rev-vdW-DF2, 7 differences between them of over 0.2 eV (0.61 on average) were 25% off, and 100% had the right sign. So rev-vdW-DF2 missed our pass mark (0.2 eV and 25%, with differences under 50% off and 85% right in sign). Trends between faces are barely tested. No measured case had a halogen, a precursor or a large ligand, or was on Mo or a compound.", "A random 75 early fragments were searched again, about three times as hard and from another seed. In rev-vdW-DF2 that found a state over 0.1 eV lower (3% of a mean formation energy) in 6 of them, by at most 0.8 eV. The larger ones among them had had about 50 to 65 starts on PET-MAD, where later ones have 112."], "formation_energy_eV": {"reaction": "3 CH4(g) + NH3(g) → CH2CNCH2* + 5.5 H2(g)", "rev-vdW-DF2": 3.98, "r²SCAN+rVV10": 4.36, "optB88-vdW": 3.93, "RPBE": 5.17, "range": "1.24 eV, 28% of their mean size (0.43 eV without RPBE)", "signs": "agree"}, "in_rev-vdW-DF2": {"bonded": "C to 1 Si (×2); C to 1 Ni", "bonds_to_the_slab_Å": {"C1–Si(s)": [1.92], "C4–Ni(s)": [2.11], "C6–Si(s)": [1.93]}, "own_bonds_Å": {"C1–H2": 1.1, "C1–H3": 1.1, "C1–C4": 1.48, "C4–N5": 1.26, "N5–C6": 1.43, "C6–H7": 1.1, "C6–H8": 1.1}, "bader_charge_e": -1.29, "bader_charges_e": {"C1": -0.6, "H2": 0.05, "H3": 0.05, "C4": 0.51, "N5": -1.14, "C6": -0.24, "H7": 0.04, "H8": 0.04}, "work_function_eV": {"clean": 4.74, "with_it": 4.67}, "d_band_centre_of_the_bonded_atoms_when_clean_eV": -2.67, "largest_move_of_a_slab_atom_Å": 0.2, "poses_and_their_eV_above_it_on_the_structures_mesh": [["C to 1 Si (×2); C to 1 Ni", 0.0], ["C to 1 Si (×3)", 0.1], ["C to 1 Si (×2); N to 1 Ni and 1 Si", 0.14], ["C to 1 Si (×2)", 0.21], ["C to 1 Si (×2); C to 1 Ni and 1 Si; N to 1 Si", 0.22]], "structure_Å": "C1 0.00 0.00 1.79; H2 -0.42 0.55 2.64; H3 1.10 -0.09 1.87; C4 -0.64 -1.31 1.51; N5 -1.47 -1.86 2.29; C6 -2.21 -3.03 1.92; H7 -1.68 -3.95 2.23; H8 -3.21 -3.03 2.38; Si(s) -0.29 0.59 -0.01; Ni(s) -0.38 -1.75 -0.53; Si(s) -2.33 -2.96 0.00"}, "run_times": ["a search for a fragment's poses with the learned potential PET-MAD (116 atoms): 906 s on 16 vCPUs (Intel Xeon).", "relaxations with a learned potential, and not DFT (116 atoms): 18 s on one shared H100.", "rev-vdW-DF2 relaxation of a slab, 6 runs (108 to 116 atoms): 33 to 150 s each on 16 vCPUs (AMD EPYC, Intel Xeon).", "rev-vdW-DF2 single point on a slab, with a search for lower electronic states, 4 runs (108 to 116 atoms): 26 to 305 s each on 16 vCPUs (AMD EPYC).", "r²SCAN+rVV10 single point on a slab, with a search for lower electronic states, 2 runs (108 to 116 atoms): 128 to 308 s each on 16 vCPUs (AMD EPYC, Intel Xeon).", "optB88-vdW single point on a slab, with a search for lower electronic states, 2 runs (108 to 116 atoms): 47 to 77 s each on 16 vCPUs (AMD EPYC, Intel Xeon).", "RPBE single point on a slab, with a search for lower electronic states, 2 runs (108 to 116 atoms): 45 to 49 s each on 16 vCPUs (AMD EPYC).", "rev-vdW-DF2 force constants of an adsorbate by finite differences in the DFT code, 2 runs (116 atoms): 401 to 831 s each on 16 vCPUs (AMD EPYC, Intel Xeon)."]}